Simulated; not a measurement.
{"formula": "Ti6SnBi", "space_group": "Pm-3", "property": "a calculation that gave no result", "of": {"calculation": "magnetocrystalline anisotropy", "settings": {"functional": "r2SCAN", "self-consistent": false}}, "method": {"name": "magnetocrystalline anisotropy, for the crystal as relaxed in r²SCAN", "program": "dft"}, "notes": ["The remaining notes are on the crystal's structure and ground state.", "r²SCAN can give a metal moments that are too large, or that the real one lacks, and can choose the wrong order."], "structure": {"cell": {"a": 5.292}, "sites": [["Ti", "6f", 0.2454, 0, 0.5], ["Sn", "1a", 0, 0, 0], ["Bi", "1b", 0.5, 0.5, 0.5]], "relaxed_in": "r²SCAN", "starting_structure": "a calculated one from the Open Quantum Materials Database"}, "ground_state": {"method": "r²SCAN", "program": "dft", "energy_above_hull_meV_per_atom": 3, "magnetic_order": "ferromagnetic"}, "notes_on_the_results": {"notes": ["No orbital moments are given, since the spins' response to spin–orbit coupling could not be solved. By its cubic symmetry the crystal has no anisotropy of second order."]}, "run_times": {"this_calculation": ["r²SCAN single point with force-theorem magnetic anisotropy, stopped by an error (8 atoms, 250 k-points, spin-polarised): 15 s on 16 vCPUs (AMD EPYC)."]}}